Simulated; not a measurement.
{"title": "The residual resistivity of Al3Nb (D022) with vacancies on sites of Nb, 6.2 for each 100 of all its sites, which is 25% of its Nb sites", "composition, at.%": {"Al": 80.0, "Nb": 20.0}, "the perfect crystal": "Al3Nb (D022), I4/mmm (139)", "series": ["The residual resistivity of Al3Nb (D022) with vacancies on sites of Nb", "The residual resistivity of Al3Nb (D022) with defects, about 6 for each 100 of all the crystal's sites", "The residual resistivity of aluminides with vacancies on sites of the other element, about 6 for each 100 of all the crystal's sites"], "method": "The Kubo–Greenwood formula, summed by our own script on the levels and velocities of plane-wave PAW DFT in VASP 6.6.1, in r²SCAN, PBEsol and LDA, all on structures that PBEsol relaxed at 400 eV on 2×2×2 k-points. Each method has one self-consistent run on each cell, on 8 other inequivalent k-points, at 400 eV, with a Gaussian smearing of 0.1 eV and the PBE PAW datasets Al and Nb_pv. The runs have no spin, and no moments were tried. A periodic cell conducts perfectly by itself, so each one's conductivity, as a mean over directions, was summed with an added scattering rate η of 0.1 to 0.5 eV (a Lorentzian's half width), and fitted to 1/(ρ + aη) + cη. The result is the cells' mean ρ, and the extrapolation is our own. The atoms are at rest, so it leaves out phonons, as well as grain boundaries, surfaces, spin–orbit coupling and localisation beyond the cell.", "structures found by": "Three supercells of different shapes each had 144 Al and 48 Nb sites. In each, 12 random Nb atoms were taken out. Each cell was shaken and relaxed on the learned potential PET-MAD, and PBEsol then relaxed its atoms and its cell. The disorder is frozen in, and wasn't annealed. We didn't calculate whether the crystal would hold so much, or would hold it in this form, so a real film may instead have other defects, clusters or a second phase.", "our tests": "We compared about 680 of our results with about 3 defects for each 100 sites, in PBEsol, with the dilute limit by another method and program, which they needn't match exactly. In hosts with ample carriers, about 530 defects with no spin gave a median of 0.99 times that limit, with four fifths between 0.78 and 1.22 times, and all between 0.3 and 2.5. Another 70 weak scatterers, whose limit is under 5 µΩ·cm, gave 0.8 to 2.3 times, and 34 that were run with spin 0.2 to 1.9. In semimetals and other hosts with few carriers, 46 gave 0.1 to 3.3 times. That leaves out the cases that we call unresolved and ten whose guests lay in another place, and no larger amount was compared. The functionals share these errors, so their spread is no bound on them.", "lab check": "This method narrowly passed its lab check on crystals. r²SCAN (or PBEsol, for three with moments) was off by a factor of 1.32 on average, where our limit for passing is 1.35, against the measured residual resistivities of 21 crystals with 2 to 26% of vacancies or solutes. It gave 0.6 to 1.3 times the measured value, but 3.5 times for one nitride whose perfect crystal is unstable. It put in the right order all ten pairs that differ only in amount, and whose measured values differ by over 20%. None had interstitials or exchanged atoms, and none was of NiAl, TiN, Ru, Mo, Rh or Ir.", "doubts": ["Some of these results are doubtful; see the notes after them."], "results": {"r²SCAN": {"the residual resistivity, in µΩ·cm": 357, "the same from each cell alone, µΩ·cm": [351, 406, 313], "the same from η of 0.2 to 0.6 eV, µΩ·cm": 353, "the same for the perfect crystal, which should give zero, µΩ·cm": 36.5, "states at the Fermi level, per eV and atom": 0.25, "the perfect crystal's states there": 0.14}, "PBEsol": {"the residual resistivity, in µΩ·cm": 338, "the same from each cell alone, µΩ·cm": [335, 382, 296], "the same from η of 0.2 to 0.6 eV, µΩ·cm": 334, "the same for the perfect crystal, which should give zero, µΩ·cm": 58.0, "states at the Fermi level, per eV and atom": 0.27, "the perfect crystal's states there": 0.15}, "LDA": {"the residual resistivity, in µΩ·cm": 336, "the same from each cell alone, µΩ·cm": [332, 381, 295], "the same from η of 0.2 to 0.6 eV, µΩ·cm": 332, "the same for the perfect crystal, which should give zero, µΩ·cm": 56.7, "states at the Fermi level, per eV and atom": 0.28, "the perfect crystal's states there": 0.15}}, "the methods' range, as % of their mean": 6, "the resistivity over the number of defects for each 100 of all the sites, µΩ·cm": {"r²SCAN": 57, "PBEsol": 54, "LDA": 54}, "each element's rough share of the states at the Fermi level within the atoms' spheres, in r²SCAN, %": {"Al": 30, "Nb": 70}, "the relaxed cells, in PBEsol": {"density, g/cm³": 4.03, "the perfect crystal's density, g/cm³": 4.6, "swelling over the perfect crystal with as many sites, % by volume (unsure by 0.5 points or more)": -1.0, "the largest principal strain of any cell against the perfect crystal, at equal volumes, % (unsure by up to 2 points)": 0.1, "rms move of the atoms from their sites, Å": 0.08, "shortest and typical distance from an atom of the first element to the nearest of the second, Å": {"Nb–Nb": [3.74, 3.79], "Nb–Al": [2.67, 2.7], "Al–Al": [2.64, 2.68]}}, "the first cell": {"vectors, Å": [[-7.62, 7.638, -8.544], [3.812, 11.456, 8.542], [11.426, 3.82, -8.539]], "atoms, Å": [["Al", 3.92, 11.34, -12.82], ["Al", -5.72, 7.63, -6.41], ["Al", 11.42, 5.73, -6.4], ["Al", -1.89, 9.55, -8.48], ["Al", 0.0, 9.55, -10.65], ["Al", 5.71, 3.83, -2.13], ["Al", -3.79, 7.65, -4.28], ["Al", -1.9, 7.62, -6.39], ["Al", -3.83, 9.56, -6.39], ["Al", 9.51, 9.55, -8.56], ["Al", -0.02, 5.71, -2.13], ["Al", -1.9, 7.61, -2.13], ["Al", 0.0, 7.64, -4.24], ["Al", 1.9, 7.66, -6.41], ["Al", 0.01, 9.55, -6.36], ["Al", 1.9, 9.57, -8.52], ["Al", 3.78, 9.55, -10.66], ["Al", 1.89, 11.48, -10.67], ["Al", 3.8, 15.27, -12.77], ["Al", 1.9, 3.82, 2.13], ["Al", 11.43, 9.56, -6.42], ["Al", 2.03, 5.84, -0.02], ["Al", 3.81, 5.71, -2.14], ["Al", 1.92, 7.65, -2.1], ["Al", 3.68, 7.53, -4.22], ["Al", 5.7, 7.65, -6.39], ["Al", 3.82, 9.56, -6.38], ["Al", 5.72, 9.56, -8.59], ["Al", 7.62, 9.54, -10.68], ["Al", 5.73, 11.49, -10.66], ["Al", -3.6, 11.46, -4.25], ["Al", -1.9, 11.45, -6.43], ["Al", -3.79, 13.33, -6.31], ["Al", 5.58, 5.87, 0.07], ["Al", -0.01, 13.36, -10.64], ["Al", 5.72, 7.64, -2.15], ["Al", 7.61, 7.64, -4.25], ["Al", 9.52, 7.64, -6.4], ["Al", 7.61, 9.55, -6.41], ["Al", 2.02, 13.49, -8.49], ["Al", 3.8, 13.35, -10.72], ["Al", 9.5, 7.65, -2.13], ["Al", -1.79, 9.69, -0.06], ["Al", 0.0, 9.55, -2.17], ["Al", -1.89, 11.47, -2.14], ["Al", -0.08, 11.56, -4.22], ["Al", 1.9, 11.45, -6.4], ["Al", 0.01, 13.38, -6.42], ["Al", 11.54, 11.57, -4.25], ["Al", 1.91, 7.63, 2.15], ["Al", -0.02, 9.58, 2.09], ["Al", 1.92, 9.56, 0.04], ["Al", 3.82, 9.59, -2.14], ["Al", 1.9, 11.45, -2.13], ["Al", 3.69, 11.58, -4.27], ["Al", 5.7, 11.48, -6.41], ["Al", 3.81, 13.38, -6.4], ["Al", 5.61, 13.49, -8.55], ["Al", 7.6, 13.39, -10.68], ["Al", 5.73, 15.29, -10.71], ["Al", 5.5, 17.18, -8.57], ["Al", -3.82, 13.35, -2.14], ["Al", 5.74, 19.08, -10.72], ["Al", 3.84, 7.74, 4.23], ["Al", -1.9, 15.26, -6.34], ["Al", 3.79, 9.54, 2.15], ["Al", 5.61, 9.42, 0.07], ["Al", 7.6, 9.55, -2.11], ["Al", 5.73, 11.45, -2.15], ["Al", 7.6, 11.45, -4.27], ["Al", 9.53, 11.48, -6.41], ["Al", 7.62, 13.36, -6.44], ["Al", -0.07, 15.16, -4.28], ["Al", 1.9, 15.3, -6.39], ["Al", 0.02, 17.17, -6.41], ["Al", 2.11, 17.19, -8.52], ["Al", 11.42, 9.55, -2.19], ["Al", 9.49, 11.44, -2.15], ["Al", -1.8, 13.25, -0.07], ["Al", 0.0, 13.38, -2.18], ["Al", -1.9, 15.26, -2.16], ["Al", 11.57, 15.16, -4.32], ["Al", 1.92, 11.46, 2.15], ["Al", 0.01, 13.39, 2.15], ["Al", 1.78, 13.25, -0.04], ["Al", 3.87, 13.37, -2.1], ["Al", 1.89, 15.31, -2.14], ["Al", 3.7, 15.18, -4.31], ["Al", 5.74, 15.29, -6.39], ["Al", 3.81, 17.2, -6.35], ["Al", 13.23, 13.23, -0.05], ["Al", 3.8, 9.55, 6.38], ["Al", 13.35, 15.3, -2.15], ["Al", 3.89, 11.38, 4.24], ["Al", 5.71, 11.45, 2.1], ["Al", 3.78, 13.38, 2.14], ["Al", 5.74, 13.36, 0.04], ["Al", 7.62, 13.38, -2.12], ["Al", 5.72, 15.28, -2.15], ["Al", 7.62, 15.29, -4.28], ["Al", 9.5, 15.29, -6.39], ["Al", 7.62, 17.18, -6.43], ["Al", -1.91, 17.18, -0.04], ["Al", 0.0, 17.2, -2.17], ["Al", 5.7, 11.47, 6.42], ["Al", 7.4, 11.46, 4.27], ["Al", 1.87, 19.08, -6.37], ["Al", 7.65, 13.37, 2.14], ["Al", 9.62, 13.24, -0.01], ["Al", 11.43, 13.36, -2.15], ["Al", 9.54, 15.27, -2.13], ["Al", 3.8, 19.1, -4.31], ["Al", 5.74, 19.07, -6.4], ["Al", 11.43, 13.38, 2.15], ["Al", 7.52, 7.75, -12.82], ["Al", 1.91, 15.27, 2.13], ["Al", -3.8, 5.72, -6.41], ["Al", 1.91, 17.18, 0.01], ["Al", 3.81, 17.19, -2.13], ["Al", 1.91, 19.09, -2.13], ["Al", 9.52, 5.73, -8.56], ["Al", -0.02, 1.91, -2.16], ["Al", -1.91, 3.81, -2.15], ["Al", 0.23, 3.81, -4.28], ["Al", 5.72, 15.27, 2.09], ["Al", -0.01, 5.71, -6.39], ["Al", 1.91, 5.72, -8.48], ["Al", 7.63, 17.18, -2.14], ["Al", 1.9, 7.63, -10.68], ["Al", 7.73, 19.18, -4.29], ["Al", 9.52, 19.06, -6.45], ["Al", 7.6, 21.0, -6.45], ["Al", 1.89, 1.9, -0.04], ["Al", -3.78, 9.53, -10.68], ["Al", 1.9, 3.82, -2.06], ["Al", 3.58, 3.79, -4.25], ["Al", 5.7, 3.81, -6.4], ["Al", 3.83, 5.71, -6.39], ["Al", 5.72, 5.71, -8.53], ["Al", 11.44, 17.17, -2.16], ["Al", 5.72, 7.61, -10.66], ["Al", 7.6, 3.82, -4.27], ["Al", 1.9, 11.45, -14.95], ["Al", 7.61, 5.72, -6.4], ["Nb", 15.21, 15.25, -0.02], ["Nb", 9.5, 13.36, 4.28], ["Nb", -3.81, 7.64, -8.52], ["Nb", -1.88, 5.69, -4.28], ["Nb", 0.01, 7.64, -8.51], ["Nb", 1.9, 9.54, -12.82], ["Nb", 0.01, 3.84, -0.01], ["Nb", 3.81, 7.64, -8.55], ["Nb", -3.81, 11.44, -8.54], ["Nb", 5.68, 5.72, -4.25], ["Nb", 7.61, 7.63, -8.53], ["Nb", 1.91, 13.35, -12.81], ["Nb", -0.01, 11.51, -8.49], ["Nb", -0.01, 7.63, 0.0], ["Nb", 1.91, 9.57, -4.24], ["Nb", 3.82, 11.47, -8.55], ["Nb", 5.71, 13.38, -12.82], ["Nb", 13.32, 9.53, -4.29], ["Nb", 5.67, 9.54, -4.26], ["Nb", 7.62, 11.5, -8.58], ["Nb", 0.02, 15.29, -8.54], ["Nb", 9.54, 9.57, -4.26], ["Nb", 3.84, 11.47, 0.02], ["Nb", 5.71, 13.37, -4.27], ["Nb", 7.59, 15.29, -8.55], ["Nb", 7.62, 11.42, 0.01], ["Nb", 9.52, 13.37, -4.27], ["Nb", -0.02, 15.29, -0.02], ["Nb", 1.9, 17.2, -4.27], ["Nb", 1.92, 13.4, 4.26], ["Nb", 3.81, 15.25, -0.02], ["Nb", 5.7, 17.18, -4.28], ["Nb", 7.62, 19.06, -8.57], ["Nb", 7.64, 15.26, 0.01], ["Nb", 9.56, 17.18, -4.29], ["Nb", 11.43, 15.25, -0.01]]}, "notes_on_the_results": {"doubts": ["Above about 300 µΩ·cm, localisation and the functionals' too small gaps matter, so the true value may be far higher.", "The perfect crystal should give zero, but gives 37 µΩ·cm in r²SCAN, 58 µΩ·cm in PBEsol and 57 µΩ·cm in LDA, as the fit can take low transitions between a crystal's own bands for scattering. But these cells' spectrum in PBEsol is flat on average up to 0.3 eV, and each method's value is within 10% of what its lowest 0.05 eV gives with no fit, so the fit probably doesn't err so here.", "The perfect crystal has few or slow carriers, which so few k-points sample poorly, so with few or weak defects the value may be off severalfold."]}, "run_times": ["relaxations with the learned potential PET-MAD, and not DFT, 4 runs (180 to 192 atoms): 24 to 35 s each on 4 vCPUs (Intel Xeon).", "PBEsol relaxation, in VASP, 4 runs (180 to 192 atoms): 387 to 1,062 s each on 32 vCPUs (AMD EPYC).", "r²SCAN single point with optical matrix elements, in VASP, 6 runs (180 to 192 atoms): 1,126 to 1,474 s each on 32 vCPUs (AMD EPYC, Intel Xeon).", "PBEsol single point with optical matrix elements, in VASP, 6 runs (180 to 192 atoms): 732 to 1,014 s each on 32 vCPUs (AMD EPYC, Intel Xeon).", "LDA single point with optical matrix elements, in VASP, 6 runs (180 to 192 atoms): 690 to 1,388 s each on 32 vCPUs (AMD EPYC, Intel Xeon)."]}